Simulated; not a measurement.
{"material": "amorphous Y₀.₈Ta₀.₂O₁.₀₃N₀.₄₄ on 4H-SiC", "family": "amorphous insulators on GaN and silicon carbide", "design": {"channel": "4H-SiC", "host": "Y", "guest": "Ta", "share": 0.2, "nitrogen": 0.3}, "what": "one periodic stack of amorphous Y₀.₈Ta₀.₂O₁.₀₃N₀.₄₄ and 4H-SiC(0001), with two interfaces", "formula": "Ta8Y31C120H24N21O47Si120", "method": "Quenched from the melt with the learned potential PET-MAD, and partly relaxed in r²SCAN with the channel's inner planes held. The barriers use this stack's line-up, HSE06 edges for the channel, and dielectric-dependent PBE0 edges for the vibrating glass. The channel is two mirrored halves, whose backs are capped with hydrogen and face each other across a gap.", "check_against_measurements": {"summary": "Barriers for holes were compared with 18 photoemission values from three groups, mostly of simple oxides on GaN. A change of insulator within one group's values was 0.63 eV off, against 1.03 eV for predicting no change, but among the metal oxides alone it was hardly better than predicting no change. Barriers for electrons failed the same check (1.6 eV off, no better than no change), and oxynitrides, the interface's own dipole and the other properties are unchecked.", "properties": {"barrier for holes": {"bar": "missed, with an error in a change of 0.63 eV, where 0.5 was allowed and predicting no change gives 1.03", "least_change_taken_as_resolved": "0.65 eV"}}, "failed": {"barrier for electrons": "an error in a change of 1.63 eV, against a bar of 0.50 and 1.60 for predicting no change"}}, "known_limit": "Against 12 measured cases on GaN and SiC, ten of this method's conduction edges were within about 0.8 eV, as often high as low. MgO's was about 3 eV too low, and that of an oxide of Al and Ti 1.5 eV too high. So a change in the barrier for electrons between insulators was no better than predicting none.", "caveats": ["By our own rule, a cell is partly crystallised if its cations' strongest Bragg peak is over half a perfect crystal's. Glassy ones have 0.15 to 0.4 of it, and some lie between.", "The hybrid's gaps of these glasses can miss those of real films by about 2 eV either way. Silica's is 9.9 eV against a measured 8.9 (Afanas'ev and Stesmans, 2000), and MgO's barriers on GaN are 2.3 eV for holes and 0.1 for electrons, against a measured 1.2 and 2.8 (Supardan and colleagues, 2019)."], "quench_ps": 13.8, "partly_crystallised": false, "strongest_bragg_peak_of_the_cations": 0.304, "barriers_ev": {"electrons": -0.711, "holes": 1.808}, "r2scan_gap_at_one_k_point_ev": 0.719, "largest_force_left_ev_angstrom": 0.376, "structure_from_learned_potential": {"lattice_angstrom": [[9.228, 5.328, 0.0], [-9.228, 5.328, 0.0], [0.0, 0.0, 47.727]], "sites_fractional": [["Si", 0.9969, 0.4999, 0.573], ["Si", 0.1693, 0.8352, 0.5742], ["Si", 0.9963, 0.0026, 0.5773], ["Si", 0.1616, 0.3315, 0.5731], ["Si", 0.3325, 0.6674, 0.5771], ["Si", 0.3327, 0.171, 0.5753], ["Si", 0.5003, 0.5008, 0.5667], ["Si", 0.6595, 0.826, 0.5772], ["Si", 0.503, 0.0041, 0.5779], ["Si", 0.6668, 0.3347, 0.5736], ["Si", 0.8364, 0.6681, 0.5744], ["Si", 0.8335, 0.173, 0.5735], ["C", 0.167, 0.6668, 0.5612], ["C", 0.3361, 0.0048, 0.5623], ["C", 0.1648, 0.1661, 0.5615], ["C", 0.3322, 0.5006, 0.5613], ["C", 0.4978, 0.8336, 0.5627], ["C", 0.4993, 0.3331, 0.5604], ["C", 0.6688, 0.6672, 0.5608], ["C", 0.8287, 0.9986, 0.5625], ["C", 0.6647, 0.1683, 0.561], ["C", 0.8313, 0.5011, 0.5603], ["C", 0.0006, 0.8366, 0.5619], ["C", 0.0003, 0.3359, 0.5595], ["Si", 0.1674, 0.6672, 0.5218], ["Si", 0.334, 0.0007, 0.5224], ["Si", 0.1654, 0.1652, 0.5219], ["Si", 0.3326, 0.5006, 0.5209], ["Si", 0.4996, 0.8343, 0.5228], ["Si", 0.4997, 0.3323, 0.5206], ["Si", 0.6679, 0.6679, 0.5209], ["Si", 0.8321, 0.9995, 0.5226], ["Si", 0.6659, 0.1661, 0.5218], ["Si", 0.8333, 0.5002, 0.5212], ["Si", 0.0004, 0.8344, 0.5221], ["Si", 0.9997, 0.3333, 0.5209], ["C", 0.1667, 0.5, 0.5084], ["C", 0.3333, 0.8333, 0.5084], ["C", 0.1667, 1.0, 0.5084], ["C", 0.3333, 0.3333, 0.5084], ["C", 0.5, 0.6667, 0.5084], ["C", 0.5, 0.1667, 0.5084], ["C", 0.6667, 0.5, 0.5084], ["C", 0.8333, 0.8333, 0.5084], ["C", 0.6667, 1.0, 0.5084], ["C", 0.8333, 0.3333, 0.5084], ["C", 0.0, 0.6667, 0.5084], ["C", 0.0, 0.1667, 0.5084], ["Si", 0.1667, 0.5, 0.4687], ["Si", 0.3333, 0.8333, 0.4687], ["Si", 0.1667, 1.0, 0.4687], ["Si", 0.3333, 0.3333, 0.4687], ["Si", 0.5, 0.6667, 0.4687], ["Si", 0.5, 0.1667, 0.4687], ["Si", 0.6667, 0.5, 0.4687], ["Si", 0.8333, 0.8333, 0.4687], ["Si", 0.6667, 1.0, 0.4687], ["Si", 0.8333, 0.3333, 0.4687], ["Si", 0.0, 0.6667, 0.4687], ["Si", 0.0, 0.1667, 0.4687], ["C", 0.1667, 0.6667, 0.4555], ["C", 0.3333, 0.0, 0.4555], ["C", 0.1667, 0.1667, 0.4555], ["C", 0.3333, 0.5, 0.4555], ["C", 0.5, 0.8333, 0.4555], ["C", 0.5, 0.3333, 0.4555], ["C", 0.6667, 0.6667, 0.4555], ["C", 0.8333, 0.0, 0.4555], ["C", 0.6667, 0.1667, 0.4555], ["C", 0.8333, 0.5, 0.4555], ["C", 0.0, 0.8333, 0.4555], ["C", 0.0, 0.3333, 0.4555], ["Si", 0.1667, 0.6667, 0.4159], ["Si", 0.3333, 0.0, 0.4159], ["Si", 0.1667, 0.1667, 0.4159], ["Si", 0.3333, 0.5, 0.4159], ["Si", 0.5, 0.8333, 0.4159], ["Si", 0.5, 0.3333, 0.4159], ["Si", 0.6667, 0.6667, 0.4159], ["Si", 0.8333, 0.0, 0.4159], ["Si", 0.6667, 0.1667, 0.4159], ["Si", 0.8333, 0.5, 0.4159], ["Si", 0.0, 0.8333, 0.4159], ["Si", 0.0, 0.3333, 0.4159], ["C", 1.0, 0.5, 0.4028], ["C", 0.1667, 0.8333, 0.4028], ["C", 0.0, 0.0, 0.4028], ["C", 0.1667, 0.3333, 0.4028], ["C", 0.3333, 0.6667, 0.4028], ["C", 0.3333, 0.1667, 0.4028], ["C", 0.5, 0.5, 0.4028], ["C", 0.6667, 0.8333, 0.4028], ["C", 0.5, 1.0, 0.4028], ["C", 0.6667, 0.3333, 0.4028], ["C", 0.8333, 0.6667, 0.4028], ["C", 0.8333, 0.1667, 0.4028], ["Si", 1.0, 0.5, 0.3632], ["Si", 0.1667, 0.8333, 0.3632], ["Si", 0.0, 0.0, 0.3632], ["Si", 0.1667, 0.3333, 0.3632], ["Si", 0.3333, 0.6667, 0.3632], ["Si", 0.3333, 0.1667, 0.3632], ["Si", 0.5, 0.5, 0.3632], ["Si", 0.6667, 0.8333, 0.3632], ["Si", 0.5, 1.0, 0.3632], ["Si", 0.6667, 0.3333, 0.3632], ["Si", 0.8333, 0.6667, 0.3632], ["Si", 0.8333, 0.1667, 0.3632], ["C", 0.1667, 0.6667, 0.35], ["C", 0.3333, 0.0, 0.35], ["C", 0.1667, 0.1667, 0.35], ["C", 0.3333, 0.5, 0.35], ["C", 0.5, 0.8333, 0.35], ["C", 0.5, 0.3333, 0.35], ["C", 0.6667, 0.6667, 0.35], ["C", 0.8333, 0.0, 0.35], ["C", 0.6667, 0.1667, 0.35], ["C", 0.8333, 0.5, 0.35], ["C", 0.0, 0.8333, 0.35], ["C", 0.0, 0.3333, 0.35], ["H", 0.1667, 0.6667, 0.3275], ["H", 0.3333, 0.0, 0.3275], ["H", 0.1667, 0.1667, 0.3275], ["H", 0.3333, 0.5, 0.3275], ["H", 0.5, 0.8333, 0.3275], ["H", 0.5, 0.3333, 0.3275], ["H", 0.6667, 0.6667, 0.3275], ["H", 0.8333, 0.0, 0.3275], ["H", 0.6667, 0.1667, 0.3275], ["H", 0.8333, 0.5, 0.3275], ["H", 0.0, 0.8333, 0.3275], ["H", 0.0, 0.3333, 0.3275], ["Si", 0.9991, 0.4992, 0.9973], ["Si", 0.1699, 0.8254, 0.9979], ["Si", 0.0037, 0.0026, 0.9997], ["Si", 0.1698, 0.3341, 0.9997], ["Si", 0.332, 0.6592, 0.9984], ["Si", 0.3355, 0.1649, 0.9968], ["Si", 0.5032, 0.5049, 0.9997], ["Si", 0.67, 0.8355, 0.0075], ["Si", 0.4996, 0.9916, 0.9978], ["Si", 0.664, 0.3342, 0.997], ["Si", 0.8365, 0.6739, 0.9996], ["Si", 0.8351, 0.171, 0.9989], ["C", 0.1664, 0.6606, 0.0127], ["C", 0.3349, 0.997, 0.0119], ["C", 0.169, 0.1666, 0.0129], ["C", 0.3353, 0.4985, 0.0136], ["C", 0.4983, 0.828, 0.0142], ["C", 0.5001, 0.3348, 0.0121], ["C", 0.6698, 0.6673, 0.0147], ["C", 0.8382, 0.0055, 0.0133], ["C", 0.6662, 0.1664, 0.0117], ["C", 0.834, 0.5022, 0.0115], ["C", 0.0047, 0.8361, 0.0126], ["C", 0.0007, 0.3348, 0.0124], ["Si", 0.1663, 0.6652, 0.052], ["Si", 0.3337, 0.9998, 0.0515], ["Si", 0.1678, 0.1666, 0.0522], ["Si", 0.3334, 0.4995, 0.0526], ["Si", 0.4987, 0.8323, 0.0533], ["Si", 0.4996, 0.333, 0.0517], ["Si", 0.6668, 0.6659, 0.0538], ["Si", 0.8346, 0.0017, 0.0533], ["Si", 0.6662, 0.1671, 0.0516], ["Si", 0.8337, 0.5002, 0.0516], ["Si", 0.0017, 0.8341, 0.0521], ["Si", 1.0, 0.3343, 0.0521], ["C", 0.1667, 0.5, 0.0658], ["C", 0.3333, 0.8333, 0.0658], ["C", 0.1667, 1.0, 0.0658], ["C", 0.3333, 0.3333, 0.0658], ["C", 0.5, 0.6667, 0.0658], ["C", 0.5, 0.1667, 0.0658], ["C", 0.6667, 0.5, 0.0658], ["C", 0.8333, 0.8333, 0.0658], ["C", 0.6667, 1.0, 0.0658], ["C", 0.8333, 0.3333, 0.0658], ["C", 0.0, 0.6667, 0.0658], ["C", 0.0, 0.1667, 0.0658], ["Si", 0.1667, 0.5, 0.1055], ["Si", 0.3333, 0.8333, 0.1055], ["Si", 0.1667, 1.0, 0.1055], ["Si", 0.3333, 0.3333, 0.1055], ["Si", 0.5, 0.6667, 0.1055], ["Si", 0.5, 0.1667, 0.1055], ["Si", 0.6667, 0.5, 0.1055], ["Si", 0.8333, 0.8333, 0.1055], ["Si", 0.6667, 1.0, 0.1055], ["Si", 0.8333, 0.3333, 0.1055], ["Si", 0.0, 0.6667, 0.1055], ["Si", 0.0, 0.1667, 0.1055], ["C", 0.1667, 0.6667, 0.1187], ["C", 0.3333, 0.0, 0.1187], ["C", 0.1667, 0.1667, 0.1187], ["C", 0.3333, 0.5, 0.1187], ["C", 0.5, 0.8333, 0.1187], ["C", 0.5, 0.3333, 0.1187], ["C", 0.6667, 0.6667, 0.1187], ["C", 0.8333, 0.0, 0.1187], ["C", 0.6667, 0.1667, 0.1187], ["C", 0.8333, 0.5, 0.1187], ["C", 0.0, 0.8333, 0.1187], ["C", 0.0, 0.3333, 0.1187], ["Si", 0.1667, 0.6667, 0.1583], ["Si", 0.3333, 0.0, 0.1583], ["Si", 0.1667, 0.1667, 0.1583], ["Si", 0.3333, 0.5, 0.1583], ["Si", 0.5, 0.8333, 0.1583], ["Si", 0.5, 0.3333, 0.1583], ["Si", 0.6667, 0.6667, 0.1583], ["Si", 0.8333, 0.0, 0.1583], ["Si", 0.6667, 0.1667, 0.1583], ["Si", 0.8333, 0.5, 0.1583], ["Si", 0.0, 0.8333, 0.1583], ["Si", 0.0, 0.3333, 0.1583], ["C", 1.0, 0.5, 0.1713], ["C", 0.1667, 0.8333, 0.1713], ["C", 0.0, 0.0, 0.1713], ["C", 0.1667, 0.3333, 0.1713], ["C", 0.3333, 0.6667, 0.1713], ["C", 0.3333, 0.1667, 0.1713], ["C", 0.5, 0.5, 0.1713], ["C", 0.6667, 0.8333, 0.1713], ["C", 0.5, 1.0, 0.1713], ["C", 0.6667, 0.3333, 0.1713], ["C", 0.8333, 0.6667, 0.1713], ["C", 0.8333, 0.1667, 0.1713], ["Si", 1.0, 0.5, 0.211], ["Si", 0.1667, 0.8333, 0.211], ["Si", 0.0, 0.0, 0.211], ["Si", 0.1667, 0.3333, 0.211], ["Si", 0.3333, 0.6667, 0.211], ["Si", 0.3333, 0.1667, 0.211], ["Si", 0.5, 0.5, 0.211], ["Si", 0.6667, 0.8333, 0.211], ["Si", 0.5, 1.0, 0.211], ["Si", 0.6667, 0.3333, 0.211], ["Si", 0.8333, 0.6667, 0.211], ["Si", 0.8333, 0.1667, 0.211], ["C", 0.1667, 0.6667, 0.2242], ["C", 0.3333, 0.0, 0.2242], ["C", 0.1667, 0.1667, 0.2242], ["C", 0.3333, 0.5, 0.2242], ["C", 0.5, 0.8333, 0.2242], ["C", 0.5, 0.3333, 0.2242], ["C", 0.6667, 0.6667, 0.2242], ["C", 0.8333, 0.0, 0.2242], ["C", 0.6667, 0.1667, 0.2242], ["C", 0.8333, 0.5, 0.2242], ["C", 0.0, 0.8333, 0.2242], ["C", 0.0, 0.3333, 0.2242], ["H", 0.1667, 0.6667, 0.2467], ["H", 0.3333, 0.0, 0.2467], ["H", 0.1667, 0.1667, 0.2467], ["H", 0.3333, 0.5, 0.2467], ["H", 0.5, 0.8333, 0.2467], ["H", 0.5, 0.3333, 0.2467], ["H", 0.6667, 0.6667, 0.2467], ["H", 0.8333, 0.0, 0.2467], ["H", 0.6667, 0.1667, 0.2467], ["H", 0.8333, 0.5, 0.2467], ["H", 0.0, 0.8333, 0.2467], ["H", 0.0, 0.3333, 0.2467], ["O", 0.9903, 0.4958, 0.962], ["Y", 0.1883, 0.6462, 0.9372], ["O", 0.415, 0.4512, 0.7197], ["Ta", 0.9182, 0.3852, 0.8244], ["N", 0.1662, 0.3996, 0.7639], ["O", 0.5218, 0.5365, 0.9659], ["O", 0.4392, 0.975, 0.6801], ["Ta", 0.2947, 0.0544, 0.6935], ["N", 0.2377, 0.0257, 0.6562], ["O", 0.2016, 0.8794, 0.7172], ["Y", 0.1793, 0.1969, 0.6385], ["N", 0.6759, 0.9066, 0.7163], ["O", 0.9171, 0.9195, 0.7494], ["N", 0.5113, 0.9596, 0.9637], ["N", 0.8488, 0.5061, 0.8388], ["O", 0.8398, 0.1925, 0.607], ["O", 0.3682, 0.9207, 0.8068], ["Y", 0.1763, 0.3584, 0.8738], ["N", 0.6487, 0.7948, 0.6121], ["Y", 0.7877, 0.0101, 0.63], ["Ta", 0.8832, 0.2613, 0.6874], ["Ta", 0.9752, 0.3787, 0.7556], ["N", 0.9951, 0.0116, 0.6133], ["N", 0.9271, 0.1318, 0.6701], ["O", 0.6568, 0.3412, 0.6078], ["Y", 0.3143, 0.2685, 0.7506], ["N", 0.697, 0.9746, 0.7843], ["Y", 0.0248, 0.6827, 0.7], ["Y", 0.9354, 0.9826, 0.7052], ["O", 0.2418, 0.3108, 0.9121], ["Y", 0.135, 0.4866, 0.6353], ["Y", 0.0217, 0.1847, 0.9374], ["O", 0.1562, 0.3342, 0.607], ["O", 0.5487, 0.3426, 0.7511], ["O", 0.1419, 0.8995, 0.84], ["Y", 0.6611, 0.3341, 0.8681], ["Ta", 0.2667, 0.4601, 0.7994], ["N", 0.7409, 0.6578, 0.7897], ["O", 0.5088, 0.0089, 0.7421], ["O", 0.8461, 0.175, 0.9644], ["O", 0.2666, 0.0717, 0.7728], ["N", 0.5081, 0.0155, 0.6139], ["Y", 0.6344, 0.4074, 0.7913], ["Y", 0.3416, 0.8373, 0.638], ["O", 0.9439, 0.8227, 0.6811], ["O", 0.411, 0.6524, 0.8067], ["Y", 0.505, 0.6072, 0.6394], ["O", 0.9791, 0.49, 0.6068], ["N", 0.7944, 0.2145, 0.843], ["Y", 0.4373, 0.3583, 0.9368], ["Y", 0.1526, 0.9657, 0.9421], ["O", 0.4716, 0.2295, 0.6898], ["Y", 0.6005, 0.4477, 0.707], ["N", 0.3429, 0.6529, 0.9632], ["O", 0.8417, 0.8552, 0.8425], ["N", 0.4373, 0.7145, 0.6729], ["Y", 0.6603, 0.7969, 0.8132], ["Y", 0.0174, 0.8401, 0.6366], ["Y", 0.2812, 0.5125, 0.7003], ["O", 0.5598, 0.8883, 0.8448], ["Y", 0.3191, 0.7378, 0.8433], ["O", 0.8256, 0.6913, 0.966], ["Y", 0.6503, 0.1405, 0.9398], ["O", 0.369, 0.3565, 0.7973], ["O", 0.0451, 0.6479, 0.6557], ["O", 0.9965, 0.0086, 0.965], ["O", 0.0178, 0.5388, 0.7356], ["Y", 0.0429, 0.998, 0.8692], ["Y", 0.2816, 0.8843, 0.7632], ["O", 0.536, 0.2396, 0.8255], ["O", 0.6363, 0.1598, 0.8935], ["O", 0.6399, 0.4423, 0.9051], ["O", 0.749, 0.2866, 0.6657], ["Y", 0.2963, 0.1051, 0.8186], ["N", 0.6594, 0.3377, 0.9614], ["N", 0.8637, 0.2156, 0.7292], ["O", 0.2522, 0.6076, 0.8804], ["O", 0.1761, 0.8331, 0.6082], ["O", 0.3332, 0.7143, 0.7261], ["O", 0.1694, 0.3359, 0.966], ["O", 0.8178, 0.6215, 0.7266], ["Y", 0.8084, 0.5277, 0.9397], ["O", 0.3488, 0.2037, 0.6093], ["N", 0.3248, 0.6501, 0.6128], ["O", 0.1826, 0.1319, 0.7109], ["Ta", 0.4786, 0.8474, 0.7024], ["O", 0.9713, 0.1569, 0.8886], ["Y", 0.9399, 0.733, 0.8243], ["Y", 0.6016, 0.0695, 0.8144], ["Ta", 0.8752, 0.7367, 0.7596], ["O", 0.0391, 0.7564, 0.7786], ["O", 0.2822, 0.417, 0.6582], ["Y", 0.5709, 0.7923, 0.9509], ["O", 0.6367, 0.5067, 0.6602], ["O", 0.6953, 0.9536, 0.9196], ["O", 0.8427, 0.6662, 0.6087], ["O", 0.0522, 0.4394, 0.6844], ["O", 0.2141, 0.2024, 0.8497], ["N", 0.838, 0.3476, 0.7853], ["N", 0.3311, 0.1629, 0.9615], ["Ta", 0.6925, 0.0312, 0.7471], ["Y", 0.5084, 0.1876, 0.6403], ["N", 0.161, 0.7982, 0.9628], ["Y", 0.8143, 0.4939, 0.6371], ["Y", 0.7319, 0.0349, 0.878], ["N", 0.133, 0.449, 0.8274], ["O", 0.0684, 0.8869, 0.9019]]}, "structure_after_r2scan": {"lattice_angstrom": [[9.228, 5.328, 0.0], [-9.228, 5.328, 0.0], [0.0, 0.0, 47.727]], "sites_fractional": [["Si", 0.9966, 0.4988, 0.5731], ["Si", 0.1688, 0.8344, 0.5745], ["Si", 0.9967, 0.0018, 0.5775], ["Si", 0.1613, 0.3309, 0.5732], ["Si", 0.3323, 0.667, 0.5772], ["Si", 0.3322, 0.1709, 0.5751], ["Si", 0.4998, 0.4998, 0.5658], ["Si", 0.66, 0.8276, 0.5775], ["Si", 0.502, 0.0047, 0.5778], ["Si", 0.667, 0.3341, 0.5736], ["Si", 0.8362, 0.667, 0.5747], ["Si", 0.8331, 0.1717, 0.5739], ["C", 0.1666, 0.6663, 0.5615], ["C", 0.3348, 0.0042, 0.5624], ["C", 0.1645, 0.1658, 0.5617], ["C", 0.3319, 0.5002, 0.5614], ["C", 0.4978, 0.834, 0.563], ["C", 0.4994, 0.3326, 0.5604], ["C", 0.6685, 0.6671, 0.5614], ["C", 0.8295, 0.9987, 0.5627], ["C", 0.6651, 0.1679, 0.5612], ["C", 0.8314, 0.5006, 0.5605], ["C", 0.0004, 0.8358, 0.5623], ["C", 0.9996, 0.3349, 0.5598], ["Si", 0.1673, 0.6672, 0.522], ["Si", 0.3337, 0.0006, 0.5224], ["Si", 0.1652, 0.165, 0.522], ["Si", 0.3325, 0.5005, 0.5208], ["Si", 0.4996, 0.8345, 0.5229], ["Si", 0.4998, 0.3321, 0.5204], ["Si", 0.6679, 0.6677, 0.5209], ["Si", 0.8322, 0.9995, 0.5227], ["Si", 0.6661, 0.1661, 0.5218], ["Si", 0.8334, 0.5001, 0.5213], ["Si", 0.0004, 0.8341, 0.5223], ["Si", 0.9994, 0.3329, 0.5211], ["C", 0.1667, 0.5, 0.5084], ["C", 0.3333, 0.8333, 0.5084], ["C", 0.1667, 1.0, 0.5084], ["C", 0.3333, 0.3333, 0.5084], ["C", 0.5, 0.6667, 0.5084], ["C", 0.5, 0.1667, 0.5084], ["C", 0.6667, 0.5, 0.5084], ["C", 0.8333, 0.8333, 0.5084], ["C", 0.6667, 1.0, 0.5084], ["C", 0.8333, 0.3333, 0.5084], ["C", 0.0, 0.6667, 0.5084], ["C", 0.0, 0.1667, 0.5084], ["Si", 0.1667, 0.5, 0.4687], ["Si", 0.3333, 0.8333, 0.4687], ["Si", 0.1667, 1.0, 0.4687], ["Si", 0.3333, 0.3333, 0.4687], ["Si", 0.5, 0.6667, 0.4687], ["Si", 0.5, 0.1667, 0.4687], ["Si", 0.6667, 0.5, 0.4687], ["Si", 0.8333, 0.8333, 0.4687], ["Si", 0.6667, 1.0, 0.4687], ["Si", 0.8333, 0.3333, 0.4687], ["Si", 0.0, 0.6667, 0.4687], ["Si", 0.0, 0.1667, 0.4687], ["C", 0.1667, 0.6667, 0.4555], ["C", 0.3333, 0.0, 0.4555], ["C", 0.1667, 0.1667, 0.4555], ["C", 0.3333, 0.5, 0.4555], ["C", 0.5, 0.8333, 0.4555], ["C", 0.5, 0.3333, 0.4555], ["C", 0.6667, 0.6667, 0.4555], ["C", 0.8333, 0.0, 0.4555], ["C", 0.6667, 0.1667, 0.4555], ["C", 0.8333, 0.5, 0.4555], ["C", 0.0, 0.8333, 0.4555], ["C", 0.0, 0.3333, 0.4555], ["Si", 0.1667, 0.6667, 0.4159], ["Si", 0.3333, 0.0, 0.4159], ["Si", 0.1667, 0.1667, 0.4159], ["Si", 0.3333, 0.5, 0.4159], ["Si", 0.5, 0.8333, 0.4159], ["Si", 0.5, 0.3333, 0.4159], ["Si", 0.6667, 0.6667, 0.4159], ["Si", 0.8333, 0.0, 0.4159], ["Si", 0.6667, 0.1667, 0.4159], ["Si", 0.8333, 0.5, 0.4159], ["Si", 0.0, 0.8333, 0.4159], ["Si", 0.0, 0.3333, 0.4159], ["C", 1.0, 0.5, 0.4028], ["C", 0.1667, 0.8333, 0.4028], ["C", 0.0, 0.0, 0.4028], ["C", 0.1667, 0.3333, 0.4028], ["C", 0.3333, 0.6667, 0.4028], ["C", 0.3333, 0.1667, 0.4028], ["C", 0.5, 0.5, 0.4028], ["C", 0.6667, 0.8333, 0.4028], ["C", 0.5, 1.0, 0.4028], ["C", 0.6667, 0.3333, 0.4028], ["C", 0.8333, 0.6667, 0.4028], ["C", 0.8333, 0.1667, 0.4028], ["Si", 1.0, 0.5, 0.3632], ["Si", 0.1667, 0.8333, 0.3632], ["Si", 0.0, 0.0, 0.3632], ["Si", 0.1667, 0.3333, 0.3632], ["Si", 0.3333, 0.6667, 0.3632], ["Si", 0.3333, 0.1667, 0.3632], ["Si", 0.5, 0.5, 0.3632], ["Si", 0.6667, 0.8333, 0.3632], ["Si", 0.5, 1.0, 0.3632], ["Si", 0.6667, 0.3333, 0.3632], ["Si", 0.8333, 0.6667, 0.3632], ["Si", 0.8333, 0.1667, 0.3632], ["C", 0.1667, 0.6667, 0.35], ["C", 0.3333, 0.0, 0.35], ["C", 0.1667, 0.1667, 0.35], ["C", 0.3333, 0.5, 0.35], ["C", 0.5, 0.8333, 0.35], ["C", 0.5, 0.3333, 0.35], ["C", 0.6667, 0.6667, 0.35], ["C", 0.8333, 0.0, 0.35], ["C", 0.6667, 0.1667, 0.35], ["C", 0.8333, 0.5, 0.35], ["C", 0.0, 0.8333, 0.35], ["C", 0.0, 0.3333, 0.35], ["H", 0.1667, 0.6667, 0.3275], ["H", 0.3333, 0.0, 0.3275], ["H", 0.1667, 0.1667, 0.3275], ["H", 0.3333, 0.5, 0.3275], ["H", 0.5, 0.8333, 0.3275], ["H", 0.5, 0.3333, 0.3275], ["H", 0.6667, 0.6667, 0.3275], ["H", 0.8333, 0.0, 0.3275], ["H", 0.6667, 0.1667, 0.3275], ["H", 0.8333, 0.5, 0.3275], ["H", 0.0, 0.8333, 0.3275], ["H", 0.0, 0.3333, 0.3275], ["Si", 0.9976, 0.4967, 0.9979], ["Si", 0.1676, 0.8239, 0.9972], ["Si", 0.0047, 0.9991, 0.0], ["Si", 0.1663, 0.3304, 0.9983], ["Si", 0.3311, 0.657, 0.9986], ["Si", 0.3355, 0.1644, 0.9971], ["Si", 0.5002, 0.5011, 0.9998], ["Si", 0.6699, 0.8336, 0.0115], ["Si", 0.5001, 0.994, 0.9984], ["Si", 0.6638, 0.3336, 0.9977], ["Si", 0.8351, 0.6727, 0.0001], ["Si", 0.834, 0.1691, 0.9991], ["C", 0.1662, 0.6604, 0.0123], ["C", 0.3336, 0.9956, 0.0116], ["C", 0.1683, 0.1657, 0.0125], ["C", 0.3321, 0.4949, 0.013], ["C", 0.4988, 0.8275, 0.0137], ["C", 0.4996, 0.3335, 0.0123], ["C", 0.6672, 0.665, 0.0147], ["C", 0.8376, 0.0028, 0.013], ["C", 0.6665, 0.1659, 0.012], ["C", 0.8335, 0.5015, 0.0117], ["C", 0.0038, 0.8335, 0.0127], ["C", 0.0, 0.3326, 0.0122], ["Si", 0.166, 0.6648, 0.0519], ["Si", 0.3332, 0.9997, 0.0514], ["Si", 0.1681, 0.1667, 0.052], ["Si", 0.3319, 0.4979, 0.0523], ["Si", 0.4982, 0.8319, 0.0538], ["Si", 0.499, 0.3325, 0.0519], ["Si", 0.6662, 0.6647, 0.0543], ["Si", 0.8355, 0.0022, 0.0538], ["Si", 0.6664, 0.1676, 0.0518], ["Si", 0.834, 0.5002, 0.0518], ["Si", 0.0023, 0.8336, 0.0522], ["Si", 0.0, 0.3341, 0.052], ["C", 0.1667, 0.5, 0.0658], ["C", 0.3333, 0.8333, 0.0658], ["C", 0.1667, 1.0, 0.0658], ["C", 0.3333, 0.3333, 0.0658], ["C", 0.5, 0.6667, 0.0658], ["C", 0.5, 0.1667, 0.0658], ["C", 0.6667, 0.5, 0.0658], ["C", 0.8333, 0.8333, 0.0658], ["C", 0.6667, 1.0, 0.0658], ["C", 0.8333, 0.3333, 0.0658], ["C", 0.0, 0.6667, 0.0658], ["C", 0.0, 0.1667, 0.0658], ["Si", 0.1667, 0.5, 0.1055], ["Si", 0.3333, 0.8333, 0.1055], ["Si", 0.1667, 1.0, 0.1055], ["Si", 0.3333, 0.3333, 0.1055], ["Si", 0.5, 0.6667, 0.1055], ["Si", 0.5, 0.1667, 0.1055], ["Si", 0.6667, 0.5, 0.1055], ["Si", 0.8333, 0.8333, 0.1055], ["Si", 0.6667, 1.0, 0.1055], ["Si", 0.8333, 0.3333, 0.1055], ["Si", 0.0, 0.6667, 0.1055], ["Si", 0.0, 0.1667, 0.1055], ["C", 0.1667, 0.6667, 0.1187], ["C", 0.3333, 0.0, 0.1187], ["C", 0.1667, 0.1667, 0.1187], ["C", 0.3333, 0.5, 0.1187], ["C", 0.5, 0.8333, 0.1187], ["C", 0.5, 0.3333, 0.1187], ["C", 0.6667, 0.6667, 0.1187], ["C", 0.8333, 0.0, 0.1187], ["C", 0.6667, 0.1667, 0.1187], ["C", 0.8333, 0.5, 0.1187], ["C", 0.0, 0.8333, 0.1187], ["C", 0.0, 0.3333, 0.1187], ["Si", 0.1667, 0.6667, 0.1583], ["Si", 0.3333, 0.0, 0.1583], ["Si", 0.1667, 0.1667, 0.1583], ["Si", 0.3333, 0.5, 0.1583], ["Si", 0.5, 0.8333, 0.1583], ["Si", 0.5, 0.3333, 0.1583], ["Si", 0.6667, 0.6667, 0.1583], ["Si", 0.8333, 0.0, 0.1583], ["Si", 0.6667, 0.1667, 0.1583], ["Si", 0.8333, 0.5, 0.1583], ["Si", 0.0, 0.8333, 0.1583], ["Si", 0.0, 0.3333, 0.1583], ["C", 1.0, 0.5, 0.1713], ["C", 0.1667, 0.8333, 0.1713], ["C", 0.0, 0.0, 0.1713], ["C", 0.1667, 0.3333, 0.1713], ["C", 0.3333, 0.6667, 0.1713], ["C", 0.3333, 0.1667, 0.1713], ["C", 0.5, 0.5, 0.1713], ["C", 0.6667, 0.8333, 0.1713], ["C", 0.5, 1.0, 0.1713], ["C", 0.6667, 0.3333, 0.1713], ["C", 0.8333, 0.6667, 0.1713], ["C", 0.8333, 0.1667, 0.1713], ["Si", 1.0, 0.5, 0.211], ["Si", 0.1667, 0.8333, 0.211], ["Si", 0.0, 0.0, 0.211], ["Si", 0.1667, 0.3333, 0.211], ["Si", 0.3333, 0.6667, 0.211], ["Si", 0.3333, 0.1667, 0.211], ["Si", 0.5, 0.5, 0.211], ["Si", 0.6667, 0.8333, 0.211], ["Si", 0.5, 1.0, 0.211], ["Si", 0.6667, 0.3333, 0.211], ["Si", 0.8333, 0.6667, 0.211], ["Si", 0.8333, 0.1667, 0.211], ["C", 0.1667, 0.6667, 0.2242], ["C", 0.3333, 0.0, 0.2242], ["C", 0.1667, 0.1667, 0.2242], ["C", 0.3333, 0.5, 0.2242], ["C", 0.5, 0.8333, 0.2242], ["C", 0.5, 0.3333, 0.2242], ["C", 0.6667, 0.6667, 0.2242], ["C", 0.8333, 0.0, 0.2242], ["C", 0.6667, 0.1667, 0.2242], ["C", 0.8333, 0.5, 0.2242], ["C", 0.0, 0.8333, 0.2242], ["C", 0.0, 0.3333, 0.2242], ["H", 0.1667, 0.6667, 0.2467], ["H", 0.3333, 0.0, 0.2467], ["H", 0.1667, 0.1667, 0.2467], ["H", 0.3333, 0.5, 0.2467], ["H", 0.5, 0.8333, 0.2467], ["H", 0.5, 0.3333, 0.2467], ["H", 0.6667, 0.6667, 0.2467], ["H", 0.8333, 0.0, 0.2467], ["H", 0.6667, 0.1667, 0.2467], ["H", 0.8333, 0.5, 0.2467], ["H", 0.0, 0.8333, 0.2467], ["H", 0.0, 0.3333, 0.2467], ["O", 0.9893, 0.4929, 0.9626], ["Y", 0.1879, 0.6389, 0.9382], ["O", 0.4183, 0.4455, 0.7203], ["Ta", 0.9163, 0.3933, 0.8263], ["N", 0.1523, 0.3579, 0.7741], ["O", 0.5202, 0.532, 0.9659], ["O", 0.4345, 0.9651, 0.6804], ["Ta", 0.295, 0.0473, 0.694], ["N", 0.2369, 0.0245, 0.6569], ["O", 0.201, 0.8686, 0.7178], ["Y", 0.1787, 0.1958, 0.6384], ["N", 0.6923, 0.9219, 0.7161], ["O", 0.9191, 0.9033, 0.7497], ["N", 0.5155, 0.963, 0.9643], ["N", 0.8445, 0.5109, 0.841], ["O", 0.8377, 0.1872, 0.6076], ["O", 0.3622, 0.905, 0.8088], ["Y", 0.1677, 0.3839, 0.8775], ["N", 0.6522, 0.7999, 0.6127], ["Y", 0.7927, 0.0108, 0.6316], ["Ta", 0.8942, 0.2639, 0.6897], ["Ta", 0.9888, 0.3777, 0.76], ["N", 0.9967, 0.0095, 0.6138], ["N", 0.9406, 0.1376, 0.6716], ["O", 0.6567, 0.3398, 0.6079], ["Y", 0.3205, 0.2678, 0.7515], ["N", 0.6908, 0.9675, 0.7837], ["Y", 0.0299, 0.6668, 0.701], ["Y", 0.9411, 0.9761, 0.706], ["O", 0.2544, 0.3031, 0.9069], ["Y", 0.1347, 0.4845, 0.6354], ["Y", 0.0049, 0.1608, 0.9367], ["O", 0.156, 0.3334, 0.6072], ["O", 0.5559, 0.3388, 0.7508], ["O", 0.1372, 0.933, 0.8408], ["Y", 0.6577, 0.3273, 0.8684], ["Ta", 0.2524, 0.4099, 0.8103], ["N", 0.7514, 0.6565, 0.7907], ["O", 0.5137, 0.0103, 0.7411], ["O", 0.8412, 0.1658, 0.9644], ["O", 0.2814, 0.063, 0.771], ["N", 0.5045, 0.0182, 0.614], ["Y", 0.6309, 0.4036, 0.7915], ["Y", 0.3452, 0.838, 0.6377], ["O", 0.9448, 0.8116, 0.6822], ["O", 0.4146, 0.6062, 0.8173], ["Y", 0.5085, 0.6079, 0.6385], ["O", 0.9795, 0.4873, 0.607], ["N", 0.7932, 0.2188, 0.8445], ["Y", 0.4394, 0.3571, 0.9364], ["Y", 0.1634, 0.9731, 0.9408], ["O", 0.4718, 0.2219, 0.6901], ["Y", 0.6048, 0.4386, 0.707], ["N", 0.3489, 0.6556, 0.9633], ["O", 0.8401, 0.864, 0.8422], ["N", 0.4597, 0.7183, 0.6735], ["Y", 0.6563, 0.7864, 0.8129], ["Y", 0.0179, 0.836, 0.6372], ["Y", 0.2959, 0.5163, 0.6995], ["O", 0.5639, 0.8857, 0.8447], ["Y", 0.3235, 0.7232, 0.8432], ["O", 0.8191, 0.6891, 0.9666], ["Y", 0.6472, 0.1434, 0.94], ["O", 0.3907, 0.346, 0.7964], ["O", 0.0497, 0.6439, 0.6559], ["O", 0.0003, 0.0006, 0.9654], ["O", 0.0604, 0.5517, 0.7419], ["Y", 0.0384, 0.033, 0.866], ["Y", 0.2846, 0.867, 0.7623], ["O", 0.5329, 0.2276, 0.8263], ["O", 0.6133, 0.142, 0.8933], ["O", 0.6462, 0.4361, 0.9058], ["O", 0.7632, 0.2961, 0.6686], ["Y", 0.3021, 0.1, 0.815], ["N", 0.6598, 0.3366, 0.9621], ["N", 0.8751, 0.2264, 0.7317], ["O", 0.2492, 0.6194, 0.8859], ["O", 0.1763, 0.8319, 0.6086], ["O", 0.3518, 0.7168, 0.7266], ["O", 0.1586, 0.3252, 0.9641], ["O", 0.8283, 0.6024, 0.728], ["Y", 0.8102, 0.5275, 0.9412], ["O", 0.3488, 0.2047, 0.6093], ["N", 0.3256, 0.6483, 0.6131], ["O", 0.1861, 0.1245, 0.7126], ["Ta", 0.4916, 0.8508, 0.7024], ["O", 0.9648, 0.1829, 0.8894], ["Y", 0.9432, 0.741, 0.8261], ["Y", 0.6037, 0.0645, 0.8153], ["Ta", 0.8856, 0.7253, 0.7605], ["O", 0.0492, 0.7596, 0.7818], ["O", 0.2862, 0.4196, 0.658], ["Y", 0.577, 0.7996, 0.9529], ["O", 0.6316, 0.4938, 0.6596], ["O", 0.7021, 0.9555, 0.9206], ["O", 0.8421, 0.6639, 0.6092], ["O", 0.062, 0.4456, 0.6873], ["O", 0.2021, 0.2571, 0.8389], ["N", 0.8429, 0.3547, 0.787], ["N", 0.3334, 0.1645, 0.9615], ["Ta", 0.6991, 0.0391, 0.7471], ["Y", 0.505, 0.191, 0.64], ["N", 0.1552, 0.796, 0.9617], ["Y", 0.8153, 0.49, 0.6371], ["Y", 0.7237, 0.0336, 0.8789], ["N", 0.1315, 0.4763, 0.8313], ["O", 0.0454, 0.9469, 0.9031]]}, "definitions": "The barrier for holes is the channel's valence edge less the insulator's, and that for electrons is the insulator's conduction edge less the channel's. By our own rule, the glass's valence edge passes over one filled level for every 20 anions, which in oxides usually puts it 0.2 to 0.7 eV under the highest, and with nitrogen can put it further. Its conduction edge passes over up to as many empty levels that are spread over fewer than ten atoms.", "run_times": ["r²SCAN and HSE06 on the channel's crystal (8 atoms): 8 s on 16 vCPUs (Intel Xeon).", "melt, quench and vibrations of the glass with PET-MAD, 6 runs (99 atoms): 2,468 to 2,972 s each on 4 vCPUs (AMD EPYC).", "r²SCAN relaxation of the glass in the DFT code, 6 runs (99 atoms): 147 to 1,969 s each on 16 vCPUs (AMD EPYC, Intel Xeon).", "levels of the glass in the DFT code, once with HSE06 and twice with dielectric-dependent PBE0, 6 runs (99 atoms): 269 to 788 s each on 16 vCPUs (Intel Xeon).", "melt and quench of the insulator on the channel with PET-MAD, 10 runs (275 atoms): 1,098 to 1,495 s each on 16 vCPUs (AMD EPYC).", "r²SCAN relaxation of the stack in the DFT code, 10 runs (371 atoms): 267 to 527 s each on 16 vCPUs (AMD EPYC, Intel Xeon)."]}